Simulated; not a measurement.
{"formula": "NaAl11O17", "space_group": "P6_3/mmc", "property": "the elastic constants, and the bulk, shear and Young's moduli, in HSE06", "method": {"name": "small strains in HSE06, starting from the crystal as relaxed in HSE06", "program": "dft", "run_in": "HSE06", "as_run": ["The DFT code strained the relaxed crystal in HSE06. Its stresses are corrected for a coarse k-mesh by runs of r²SCAN."], "in_general": "The crystal is relaxed in HSE06, with D3 dispersion if its ground state is in HSE06+D3 or has layers, chains or molecules, and strained slightly along each independent direction, in its magnetic order. Each cell's atoms are relaxed on a coarse k-mesh, and r²SCAN's change of stress on a fine one corrects for that, except in magnetic, correlated or nearly gapless insulators. The moduli are Hill's means at 0 K. The DFT code relaxes the crystal and each strained cell's atoms, and gives the stresses. Our own scripts combine them and fit the constants.", "caveats": ["Real β-alumina has extra Na and O, disordered in its conducting planes. This is the ideal NaAl₁₁O₁₇."]}, "notes": ["The DFT code strained the relaxed crystal in HSE06. Its stresses are corrected for a coarse k-mesh by runs of r²SCAN."], "structure": {"cell": {"a": 5.59, "c": 22.569}, "sites": [["Na", "2c", "1/3", "2/3", 0.25], ["Al", "2a", 0, 0, 0], ["Al", "4f", "1/3", "2/3", 0.5248], ["Al", "4f", "1/3", "2/3", 0.6754], ["Al", "12k", 0.1675, 0.335, 0.1066], ["O", "2d", "1/3", "2/3", 0.75], ["O", "4e", 0, 0, 0.1411], ["O", "4f", "1/3", "2/3", 0.0553], ["O", "12k", 0.1572, 0.3144, 0.5497], ["O", "12k", 0.4968, 0.9936, 0.1458]], "relaxed_in": "HSE06", "starting_structure": "a calculated one from the Materials Project"}, "values": {"bulk_modulus_in_HSE06_in_GPa": 166, "shear_modulus_in_HSE06_in_GPa": 75, "Young's_modulus_in_HSE06_in_GPa": 196}, "notes_on_the_results": {"notes": ["Elastic constants in GPa (atoms relaxed under strains of about 1%, x along a and y in the plane of a and b): C₁₁ = 346, C₁₂ = 136, C₁₃ = 70.2, C₃₃ = 276, C₄₄ = 41.7.", "A polycrystal, by Hill's mean: bulk modulus 166 GPa, shear modulus 75.1 GPa, Young's modulus 196 GPa, Poisson's ratio 0.30.", "Held at the hybrid's lattice and not its own, and with its atoms relaxed, r²SCAN gives a bulk modulus of 167 GPa and a shear modulus of 74.6 GPa."]}, "run_times": {"this_calculation": ["r²SCAN relaxation in a fixed cell for the elastic constants, 5 runs (58 atoms, 54 k-points): from 26 s (4 steps) to 91 s (8 steps) on 16 vCPUs (Intel Xeon), summing to 4.5 min.", "HSE06 relaxation in a fixed cell for the elastic constants, 4 runs (58 atoms, 4 k-points): from 20 s (5 steps) to 43 s (6 steps) on 16 vCPUs, summing to 1.7 min.", "r²SCAN single point for the elastic constants, 4 runs (58 atoms, 4 k-points): 12 to 15 s each on 4 vCPUs (Intel Xeon), summing to 53 s.", "r²SCAN single point for the elastic constants, 4 runs (58 atoms, 54 k-points): 10 to 38 s each on 16 vCPUs, summing to 74 s.", "Together these used 2.1 vCPU-hours."]}}